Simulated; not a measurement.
{"formula": "Ca6Ga2O", "space_group": "P2_1/c", "property": "surface energy and work function", "of": {"face": "(0 0 1)", "terminations": ["Ca, with 2 Ga at 0.10 Å beneath it as cut", "2 Ca, with O at 0.41 Å beneath it as cut"]}, "method": {"name": "r²SCAN on a slab", "program": "dft", "known_error": "In our r²SCAN tests on four faces of Fe and Ni, work functions were 0.25 to 1.0 eV too low, and Fe's mean surface energy matched measurement; other magnets' are untested."}, "notes": ["The slab was started in the crystal's magnetic order, and no other was tried at the face.", "The surface stress is rough: in our test on one face of a metal, it went from 0.8 to 1.9 N/m with the mesh and the thickness.", "The cut breaks 12.3 Ca–Ga (3.03 to 3.43 Å) and 2.1 Ca–O (2.40 Å) bonds per nm², for the two new faces together.", "The slab's two sides differ, so its energy and stress are their means, and any pair of numbers is in the order of the terminations.", "The slab is bare and stoichiometric. A learned potential (PET-OMat) chose its cut and starting positions, from which r²SCAN relaxed it, with its middle held. A reconstruction may have been missed, and no other thickness was tried.", "The remaining notes are on the crystal's structure and ground state.", "r²SCAN can give a metal moments that are too large, or that the real one lacks, and can choose the wrong order."], "caution": "Some of these results are doubtful; see the notes after them.", "structure": {"cell": {"a": 6.897, "b": 7.067, "c": 11.92, "beta": 125.09}, "sites": [["Ca", "4e", 0.1593, 0.0142, 0.2397], ["Ca", "4e", 0.2368, 0.7207, 0.0415], ["Ca", "4e", 0.3228, 0.1986, 0.0422], ["Ga", "4e", 0.2643, 0.0495, 0.7499], ["O", "2a", 0, 0, 0]], "relaxed_in": "r²SCAN", "starting_structure": "a calculated one from the Alexandria database", "slab": {"atoms": 36, "thickness_A": 19.5, "surface_cell": {"a": 6.9, "b": 7.07, "gamma": 90.0}}}, "values": {"mean_surface_energy_J_per_m2": 0.71, "work_function_eV": [2.67, 3.02], "mean_tensile_surface_stress_averaged_over_directions_N_per_m": 0.1, "outer_atoms_move_out_from_slab_middle_A": [{"Ca": 0.07}, {"Ca": -0.19}]}, "ground_state": {"method": "r²SCAN", "program": "dft", "energy_above_hull_meV_per_atom": 63, "magnetic_order": "ferromagnetic", "kind_of_order_is_decided_in_this_method": false}, "notes_on_the_results": {"notes": ["Another cut of this face gives 0.75 J/m².", "Another cut of this face, which the learned potential puts about as low or lower, wasn't calculated to the end or failed a check.", "The remaining notes are on the crystal's structure and ground state.", "The magnetic order is undecided, since a rougher run with opposed spins, which are slight within the atomic spheres, ended near or below parallel spins and wasn't followed up."]}, "run_times": {"this_property": ["The learned potential PET-OMat, first guess at the structure, which DFT may not use (18 atoms): 12 s on 4 vCPUs (AMD EPYC).", "The learned potential PET-OMat, screening and relaxations of candidate slabs, 3 runs (at most 96 atoms): from 81 s (1 face) to 8.2 min (13 faces) on 16 vCPUs (AMD EPYC), summing to 12 min.", "r²SCAN relaxation in a fixed cell, 4 runs (spin-polarised, cell with vacuum): from 5.8 min (36 atoms, 24 k-points, 5 steps) to 17 min (72 atoms, 18 k-points, 8 steps) on 16 vCPUs, summing to 49 min.", "r²SCAN relaxation in a fixed cell (72 atoms, 18 k-points, spin-polarised, cell with vacuum, 8 steps): 46 s on one H100 GPU.", "r²SCAN single point, 8 runs (spin-polarised): from 1.9 min (18 atoms, 480 k-points) to 12 min (72 atoms, 32 k-points, cell with vacuum) on 16 vCPUs (AMD EPYC), summing to 40 min.", "r²SCAN single point (18 atoms, 480 k-points, spin-polarised): 8 s on one H100 GPU.", "r²SCAN relaxation in a fixed cell, with its SCF unconverged, 2 runs (72 atoms, 18 k-points, spin-polarised, cell with vacuum): 2.1 to 5.0 h each on 16 vCPUs.", "r²SCAN relaxation in a fixed cell, out of memory (72 atoms, 18 k-points, spin-polarised, cell with vacuum): 7 s on 32 vCPUs (Intel Xeon).", "Together these used 141 vCPU-hours and 54 s of an H100.", "These runs were for 5 cuts of its faces together."]}}